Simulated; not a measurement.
{"formula": "Ba2AgCuSe2F2", "space_group": "P-4m2", "property": "electronic permittivity and Born charges", "method": {"name": "HSE06 perturbation theory, with the ions held, on the structure from r²SCAN", "program": "dft", "known_error": "In our tests of HSE06 on 19 crystals without moments, the electronic permittivity was typically 2% from the measured one, and at worst 35% too low."}, "notes": ["The indices and the reflectance, at normal incidence, hold well below the gap and above the vibrations, and the polarisability is by Clausius and Mossotti's relation. A single permittivity is a mean over directions, and the single index and the reflectance follow from the mean electronic permittivity. The principal indices are listed lowest first, and the birefringence is their spread.", "Tensors have x along a and y in the plane of a and b, and a Born tensor is that of the atom at its site's listed position, with a row for each direction of the field. An element's sites are numbered in the structure's order.", "The structure's stability wasn't tested in HSE06.", "The remaining notes are on the crystal's structure and ground state.", "r²SCAN puts Cu's and Ag's filled d levels too high, so such a compound's gap is typically 0.6 to 1.1 eV too narrow, and can close."], "caution": "Some of these results are doubtful; see the notes after them.", "values": {"electronic_permittivity": 4.95, "refractive_index": 2.22, "principal_refractive_indices": [2.021, 2.319, 2.319], "birefringence": 0.298, "reflectance_below_the_gap": 0.144, "electronic_polarisability_Å3_per_formula_unit": 23.4, "electronic_permittivity_tensor": [[5.38, 0, 0], [0, 5.38, 0], [0, 0, 4.09]], "born_charges_e": [{"site": "Ag", "mean": 0.9, "tensor": [[1.14, 0, 0], [0, 1.14, 0], [0, 0, 0.42]]}, {"site": "Ba", "mean": 2.97, "tensor": [[2.76, 0, 0], [0, 2.78, 0], [0, 0, 3.36]]}, {"site": "Cu", "mean": 1.03, "tensor": [[1.28, 0, 0], [0, 1.28, 0], [0, 0, 0.52]]}, {"site": "Se", "mean": -2.21, "tensor": [[-2.63, 0, 0], [0, -2.48, 0], [0, 0, -1.51]]}, {"site": "F1", "mean": -1.72, "tensor": [[-1.43, 0, 0], [0, -1.43, 0], [0, 0, -2.32]]}, {"site": "F2", "mean": -1.73, "tensor": [[-1.43, 0, 0], [0, -1.43, 0], [0, 0, -2.33]]}]}, "structure": {"cell": {"a": 4.302, "c": 9.312}, "sites": [["Ag", "1a", 0, 0, 0], ["Ba", "2g", 0, 0.5, 0.3354], ["Cu", "1b", 0.5, 0.5, 0], ["Se", "2g", 0, 0.5, 0.8316], ["F", "1c", 0.5, 0.5, 0.5], ["F", "1d", 0, 0, 0.5]], "relaxed_in": "r²SCAN", "starting_structure": "a calculated one from the Open Quantum Materials Database"}, "ground_state": {"method": "r²SCAN", "program": "dft", "energy_above_hull_meV_per_atom": 27, "magnetic_order": "none"}, "notes_on_the_results": {"notes": ["Those differ slightly, which adds to the error of any difference between the runs, and can by itself fail a check.", "The field's k-mesh was a little too coarse. So HSE06's response is corrected by two thirds of the change that r²SCAN shows from that mesh to a converged one, since HSE06's electronic permittivity changed by about that share in our tests. Uncorrected, the mean electronic permittivity is 4.85."]}, "run_times": {"this_property": ["HSE06 single point (8 atoms, 32 k-points): 12 s on 16 vCPUs (AMD EPYC).", "HSE06 DFPT permittivity and Born charges with their ground state (8 atoms, 32 k-points): 3.4 min on 16 vCPUs (AMD EPYC).", "r²SCAN DFPT permittivity and Born charges with their ground state (8 atoms, 32 k-points): 48 s on 4 vCPUs (AMD EPYC).", "r²SCAN DFPT permittivity and Born charges with their ground state (8 atoms, 100 k-points, further k-points of its own for the field's response): 62 s on 4 vCPUs (Intel Xeon).", "Together these used 65 vCPU-minutes."]}}